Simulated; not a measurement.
{"formula": "Mn(AsF6)2", "space_group": "P-1", "property": "electric field gradients and quadrupole couplings", "method": {"name": "r²SCAN+U+rVV10 (U = 1.7 eV on Mn)", "program": "dft", "known_error": "In our tests on 74 crystals, none a known magnet or with a U, 83 quadrupole couplings lay typically 10% from the measured ones, but small ones can be far off, and in four salts with nearly degenerate d orbitals Fe's Mössbauer splittings were mostly 1.6 to 3 times too large."}, "notes": ["The gradients are for atoms at rest. Vzz is the tensor's principal value of largest size. A coupling is the size of eQVzz/h, for the isotope's tabulated quadrupole moment Q (Stone, IAEA, INDC(NDS)-0833, 2021). A site's number counts its element's sites in the structure's order.", "The gradients are those of the magnetic state, whose order, uneven filling of the orbitals or slight distortion can give a site a gradient or an asymmetry that the structure's symmetry forbids. Where it makes a site's atoms differ, the largest is given. An NQR line leaves out the hyperfine field of that order, which would split it.", "The remaining notes are on the crystal's structure and ground state.", "In our tests on five chlorides and bromides, the gap in r²SCAN with a U was up to 1.5 eV too narrow. We have tested no fluoride, whose gap may be several eV too narrow.", "r²SCAN+U+rVV10 can choose the wrong magnetic order, or give one to a crystal that really has none."], "structure": {"cell": {"a": 4.878, "b": 5.328, "c": 8.355, "alpha": 74.46, "beta": 90.01, "gamma": 62.47}, "sites": [["Mn", "1a", 0, 0, 0], ["As", "2i", 0.2532, 0.5111, 0.7355], ["F", "2i", -0.0179, 0.7287, 0.5638], ["F", "2i", -0.0009, 0.7194, 0.8615], ["F", "2i", 0.0724, 0.2804, 0.7907], ["F", "2i", 0.4289, 0.7271, 0.714], ["F", "2i", 0.4888, 0.7264, 0.3593], ["F", "2i", 0.4906, 0.7249, 0.067]], "relaxed_in": "r²SCAN+U+rVV10 (U = 1.7 eV on Mn)", "starting_structure": "a guess, made by putting other elements into another crystal's structure, and relaxing or resizing it with learned potentials"}, "values": {"sites": {"Mn": {"Vzz_1e21_V_per_m2": -0.98, "asymmetry": 0.73, "isotope": "55Mn", "quadrupole_coupling_size_MHz": 7.85, "highest_NQR_line_MHz": 2.17}, "As": {"Vzz_1e21_V_per_m2": 3.04, "asymmetry": 0.23, "Vzz_axis": "at 59° to its shortest bond (to F)", "isotope": "75As", "quadrupole_coupling_size_MHz": 22.9, "highest_NQR_line_MHz": 11.5}, "F1": {"Vzz_1e21_V_per_m2": 22.2, "asymmetry": 0.01}, "F2": {"Vzz_1e21_V_per_m2": 18.8, "asymmetry": 0.16}, "F3": {"Vzz_1e21_V_per_m2": 19.6, "asymmetry": 0.13}, "F4": {"Vzz_1e21_V_per_m2": 21.3, "asymmetry": 0.01}, "F5": {"Vzz_1e21_V_per_m2": 21.5, "asymmetry": 0.02}, "F6": {"Vzz_1e21_V_per_m2": 17.8, "asymmetry": 0.19}}}, "ground_state": {"method": "r²SCAN+U+rVV10", "program": "dft", "energy_above_hull_meV_per_atom": 0, "magnetic_order": "antiferromagnetic"}, "notes_on_the_results": {"notes": ["By Löwdin's projections, As's p orbital along the axis of Vzz holds 0.56 electrons, and the two across it 0.56 each on average. These counts move charge from anions to cations, so they compare only between sites with like neighbours, and to about 0.03 electron. In our tests an imbalance of under 0.2 electron followed the gradient poorly."]}, "run_times": {"this_property": ["r²SCAN+U+rVV10 single point with electric field gradients (30 atoms, 128 k-points, spin-polarised): 75 s on 16 vCPUs (Intel Xeon).", "r²SCAN+U+rVV10 single point (30 atoms, 128 k-points, spin-polarised): 88 s on 16 vCPUs (Intel Xeon).", "Together these used 43 vCPU-minutes."]}}